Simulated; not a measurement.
{"formula": "Na2SrSnS4", "space_group": "R3c", "property": "orbital make-up of the electronic states", "method": {"name": "r²SCAN, with Löwdin's projections of the states", "program": "our DFT code", "known_error": "In our tests on 61 crystals, our DFT code and VASP agreed within 0.05 eV on a centre and 1 point on a share nine times in ten, but another choice of orbitals often changes a share by 10 to 60% of itself, and typically moves a centre by 0.1 eV, or by 0.3 for an early metal's d and 0.7 for a metal's p."}, "notes": ["Our DFT code projects the states on free atoms' orbitals, made orthogonal by Löwdin's method, and our own script averages over energy, so counts and shares are approximate.", "A shell's centre is the mean energy of the middle 80% of its filled states, over all its element's atoms, and its marks are the means around their 10% and 90% points. Its count includes its share of the bonds, so a formally empty shell has one too.", "Energies are from the valence-band top, and states are counted down to −17 eV. A shell may have gaps between its marks, so its centre is a mean and needn't be a level. Weight in a distant band can pull a mark far out, and the centre too.", "The shares of the highest filled and the lowest empty state are means over any states that are degenerate with them. Those within 0.3 eV can differ, since a flatter band nearby can outweigh that state.", "The rest of the states lies in shells that aren't named, such as most elements' outer s, or in no orbital, as between the atoms. At the lowest empty state it is so large that the named shells are a poor description. Most metals' empty p shells aren't projected on, so their neighbours' counts and shares take in part of that weight.", "The empty d shell of Sr is projected on for the shares, and not for the counts.", "The d shell of Sr is wide enough to take in part of the neighbours' states, so its weight in the filled states can be too high.", "These states are calculated without spin–orbit coupling, which would split Sn 5p.", "The remaining notes are on the crystal's structure and ground state.", "The gap in r²SCAN is typically 20 to 30% too narrow, by our tests."], "structure": {"cell": {"a": 23.924, "c": 7.146}, "sites": [["Na", "18b", 0.0041, 0.4636, 0], ["Na", "18b", 0.0682, 0.359, 0.8117], ["Sr", "18b", 0.1444, 0.011, 0.2661], ["Sn", "18b", 0.003, 0.191, 0.7658], ["S", "18b", 0.0039, 0.2589, 0.5167], ["S", "18b", 0.0088, 0.0999, 0.6562], ["S", "18b", 0.0786, 0.2557, 0.0003], ["S", "18b", 0.1882, 0.4269, 0.6158]], "relaxed_in": "r²SCAN", "starting_structure": "a measured one from the Crystallography Open Database"}, "values": {"filled_shells": {"Sn 5s": {"electrons_per_atom": 1.1, "centre_eV": -7.87, "lower_mark_eV": -12.4, "upper_mark_eV": -5.7}, "Sn 5p": {"electrons_per_atom": 2.1, "centre_eV": null, "lower_mark_eV": null, "upper_mark_eV": -2.2}, "S 3p": {"electrons_per_atom": 5.0, "centre_eV": -1.35, "lower_mark_eV": -3.4, "upper_mark_eV": -0.3}}, "shares_within_0.3_eV_of_the_valence_band_top_percent": {"S 3p": 96, "Sr 4d": 1, "the rest": 2}, "shares_within_0.3_eV_of_the_conduction_band_bottom_percent": {"S 3p": 38, "Sn 5s": 25, "Sr 4d": 2, "Sn 5p": 2, "the rest": 32}, "shares_of_the_highest_filled_state_percent": {"S 3p": 98, "the rest": 2}, "shares_of_the_lowest_empty_state_percent": {"S 3p": 32, "Sn 5s": 22, "Sn 5p": 2, "Sr 4d": 2, "the rest": 43}}, "ground_state": {"method": "r²SCAN", "program": "our DFT code", "energy_above_hull_meV_per_atom": 19, "magnetic_order": "none"}, "notes_on_the_results": {"notes": ["Part of Sn 5p lies far down, among the s bands, which pull its lower mark down to −11.4 eV, and can pull its centre too, which comes out at −5.24 eV, so neither is given as a value."]}, "run_times": {"this_property": ["Our DFT code, r²SCAN single point with density of states, 2 runs (48 atoms, 4×4×4 k-mesh, 8×8×8 k-mesh for the density of states): 5.0 to 7.2 min each on 16 vCPUs (AMD EPYC).", "Of these, the runs added for the analysis of the shells (methods run: r²SCAN) used 1.9 vCPU-hours.", "Of these, the runs added for the analysis of the band edges (methods run: r²SCAN) used 81 vCPU-minutes.", "A calculation may also rest on runs that weren't added for it."]}}